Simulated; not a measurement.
{"formula": "ZnSiAs2", "space_group": "I-42d", "property": "core-level binding energy in X-ray photoemission", "of": {"line": "As 3d5/2"}, "method": {"name": "HSE06 without the valence electrons' spin–orbit coupling, with a core electron taken out of one atom in a supercell of 64 atoms, and the valence electrons relaxed (ΔSCF)", "program": "dft", "known_error": "In our tests without moments, this calculation in HSE06 put 15 measured lines of elements past Ti too low by 0.4 to 2.8 eV, so only differences between one element's crystals should be set against measurements."}, "notes": ["The hole leaves the supercell charged. The DFT code adds 0.17 eV for its periodic images, with the electrons' permittivity of 10.9 to 11.1 that it gives in r²SCAN.", "Counted from the valence band's top, an energy tells as much of that top as of the atom's charge, and a spectrum that is counted from the Fermi level would lie higher.", "The energies are the calculation's own, with no measured line to set their scale. In the supercell, the DFT code's search for a lower state of the electrons was off. Satellites, vibrations and surfaces are left out.", "The remaining notes are on the crystal's structure and ground state.", "The gap in r²SCAN is typically 20 to 30% too narrow, by our tests."], "values": {"binding_energy_from_the_valence_band_top_eV": 40.18, "counted_from": "the valence band's top"}, "structure": {"cell": {"a": 5.606, "c": 10.926}, "sites": [["Zn", "4a", 0, 0, 0], ["Si", "4b", 0, 0, 0.5], ["As", "8d", 0.2628, 0.25, 0.125]], "relaxed_in": "r²SCAN", "starting_structure": "a calculated one from the Materials Project"}, "ground_state": {"method": "r²SCAN", "program": "dft", "energy_above_hull_meV_per_atom": 0, "magnetic_order": "none"}, "notes_on_the_results": {"notes": ["The same calculation in plain r²SCAN gives 41.31 eV. Part of that difference is the core's own, and alike in all of the element's crystals."]}, "run_times": {"this_property": ["HSE06 single point (8 atoms, 72 k-points): 15 s on 16 vCPUs (AMD EPYC).", "r²SCAN DFPT permittivity and Born charges with their ground state (8 atoms, 5×5×5 k-mesh, 8×8×8 k-mesh for the density and further k-points of its own for the field's response): 33 s on 16 vCPUs (AMD EPYC).", "pydefect, image-charge correction: 2 s on 4 vCPUs (AMD EPYC).", "HSE06 ΔSCF core-level binding energy from a ground state and a spin-polarised core-hole run (64 atoms, 9 k-points): 48 min on 32 vCPUs (Intel Xeon).", "r²SCAN single point (8 atoms, 72 k-points): 7 s on 4 vCPUs (AMD EPYC).", "r²SCAN ΔSCF core-level binding energy from a ground state and a spin-polarised core-hole run (64 atoms, 9 k-points): 2.4 min on 16 vCPUs (AMD EPYC).", "Together these used 27 vCPU-hours."]}}